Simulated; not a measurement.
{"formula": "Y2Ru2Sn", "space_group": "Immm", "property": "optical response and colour of a metal", "method": {"name": "r²SCAN", "program": "dft", "known_error": "In our tests on 21 metals, its reflectance near 633 nm missed the measured one by 4 percentage points in the median, but by 19 to 28 in copper, TiN and AuAl₂, and in an earlier test by 38 in VN."}, "notes": ["The spectrum is that of independent particles, without local fields or spin–orbit coupling. The free electrons' damping isn't calculated, but taken as 0.1 eV. The transitions between bands are smeared by 0.1 eV, and their lifetimes, which would smooth peaks and dips, are left out.", "A reflectance is a flat surface's at normal incidence, and the colour is that of its mirror reflection in daylight. They and ε are means over polarisations. The film is free-standing and has that mean ε, and the sunlight is AM1.5G. The sphere is far smaller than the wavelength, and a value for a range is a mean over photon energy.", "The lowest plasmon is taken as the first energy at which ε₁ rises through zero with an ε₂ under 2, or under 5 if that zero is sharp. The strongest peak of energy loss can lie far higher. Over 8 eV ε₁ often grazes zero, so the plasmon can be many eV wide, and another zero could have counted. Its energy hasn't been tested against measurement."], "values": {"unscreened_plasma_energy_of_free_electrons_eV": 3.39, "least_unscreened_plasma_energy_over_polarisations_eV": 3.28, "polarisation_of_plasmon_and_onset": "none, as they are those of the mean ε", "lowest_plasmon_eV": 13.71, "interband_onset_eV": null, "reflectance_percent": {"450 nm": 48, "550 nm": 52, "633 nm": 53, "650 nm": 54}, "permittivity_at_633_nm": {"ε1": 0.35, "ε2": 18}, "interband_ε2": {"0.5 eV": 58, "0.75 eV": 33, "1 eV": 23, "1.25 eV": 28, "1.5 eV": 29, "2 eV": 18, "3 eV": 15, "5 eV": 7.9}, "colour_CIELAB": {"L*": 77, "a*": 1, "b*": 3, "C*": 3}, "sunlight_absorbed_by_an_opaque_piece_percent": 44, "daylight_through_a_10_nm_film_percent": 25, "width_of_hyperbolic_range_eV": 0.0, "absorption_of_a_small_sphere_in_water_um2_per_um3": {"400 to 700 nm": 15, "700 to 1350 nm": 4.9}, "mean_interband_ε2_from_800_to_2500_nm": 31}, "structure": {"cell": {"a": 4.367, "b": 5.761, "c": 8.534}, "sites": [["Y", "4i", 0, 0, 0.2913], ["Ru", "4g", 0, 0.2925, 0], ["Sn", "2b", 0, 0.5, 0.5]], "relaxed_in": "r²SCAN", "starting_structure": "a calculated one from the Alexandria database"}, "ground_state": {"method": "r²SCAN", "program": "dft", "energy_above_hull_meV_per_atom": 46, "magnetic_order": "none"}, "notes_on_the_results": {"notes": ["The free electrons' plasma energy is 3.39 eV (3.4 along a, 3.5 along b and 3.3 along c). The mean ε₁ first rises through zero at 0.97 eV, but with an ε₂ of 24 that is too damped to count as a plasmon. The lowest zero that is sharp, or has little loss, is the plasmon at 13.71 eV.", "Up to 8 eV, the mean ε₂ of the transitions between bands has a local peak of 31 at 1.4 eV. It is already over 1 at 0.3 eV, the lowest energy that is looked at, so no onset is given. A clear window, in which it stays under 1 just above the plasmon, is looked for only where the plasmon lies under 5 eV.", "At 633 nm, by axis, ε is −5.2 + 19i along a, −1.2 + 17i along b and 7.5 + 18i along c. Depending on the polarisation, it reflects 59% along a, 53% along b and 48% along c, a contrast of 11 points.", "The absorption of a small sphere of it in water has no strong, clear peak between 0.5 and 5 eV, but rises to 63 μm² per μm³ by 5 eV. The sphere's plasmon needs ε₁ near −3.5 and a small ε₂.", "From 0.85 eV to 3.61 eV, ε₁ is negative for one polarisation and positive for another, and that is the widest of several such stretches. But to count as hyperbolic it has to be larger in size than ε₂ in both, and no such range is 0.05 eV wide. Within that stretch it comes nearest at 1.69 eV, where ε is −11 + 29i along a, −2.6 + 26i along b and 8.2 + 22i along c."]}, "run_times": {"this_property": ["r²SCAN single point with independent-particle optics (5 atoms, 576 k-points, 288-point k-mesh for the optics, 87 bands, k·p interpolation between the k-points): 46 s on 4 vCPUs (AMD EPYC)."]}}